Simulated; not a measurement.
{"formula": "RbTl3Mn2Cl9", "space_group": "P-3m1", "property": "electric field gradients and quadrupole couplings", "method": {"name": "r²SCAN+U+rVV10 (U = 1.7 eV on Mn)", "program": "dft", "known_error": "In our tests on 74 crystals, none a known magnet or with a U, 83 quadrupole couplings lay typically 10% from the measured ones, but small ones can be far off, and in four salts with nearly degenerate d orbitals Fe's Mössbauer splittings were mostly 1.6 to 3 times too large."}, "notes": ["The gradients are for atoms at rest. Vzz is the tensor's principal value of largest size. A coupling is the size of eQVzz/h, for the isotope's tabulated quadrupole moment Q (Stone, IAEA, INDC(NDS)-0833, 2021). A site's number counts its element's sites in the structure's order.", "Spin–orbit coupling is left out, which can move the gradients at and beside Tl. In our tests it moved some heavy elements' by next to nothing, and Bi's in Bi₂Se₃ by over half.", "We haven't compared a gradient at Tl1 and Tl2 with measurement, so the known error doesn't cover it.", "The gradients are those of the magnetic state, whose order, uneven filling of the orbitals or slight distortion can give a site a gradient or an asymmetry that the structure's symmetry forbids. Where it makes a site's atoms differ, the largest is given. An NQR line leaves out the hyperfine field of that order, which would split it.", "The remaining notes are on the crystal's structure and ground state.", "r²SCAN+U+rVV10 can choose the wrong magnetic order, or give one to a crystal that really has none."], "caution": "The crystal's structure or ground state is in some doubt; see the notes after the results.", "values": {"sites": {"Rb": {"Vzz_1e21_V_per_m2": -5.99, "asymmetry": 0.0, "isotope": "87Rb", "quadrupole_coupling_size_MHz": 19.3, "highest_NQR_line_MHz": 9.67}, "Tl1": {"Vzz_1e21_V_per_m2": -3.4, "asymmetry": 0.0}, "Tl2": {"Vzz_1e21_V_per_m2": 2.42, "asymmetry": 0.0}, "Mn": {"Vzz_1e21_V_per_m2": 1.32, "asymmetry": 0.0, "isotope": "55Mn", "quadrupole_coupling_size_MHz": 10.5, "highest_NQR_line_MHz": 3.15}, "Cl1": {"Vzz_1e21_V_per_m2": 12.3, "asymmetry": 0.28, "Vzz_axis": "towards a neighbouring Mn", "isotope": "35Cl", "quadrupole_coupling_size_MHz": 24.3, "highest_NQR_line_MHz": 12.3}, "Cl2": {"Vzz_1e21_V_per_m2": 8.7, "asymmetry": 0.22, "Vzz_axis": "towards a neighbouring Mn", "isotope": "35Cl", "quadrupole_coupling_size_MHz": 17.2, "highest_NQR_line_MHz": 8.67}}}, "structure": {"cell": {"a": 6.968, "c": 10.555}, "sites": [["Rb", "1a", 0, 0, 0], ["Tl", "1b", 0, 0, 0.5], ["Tl", "2d", "1/3", "2/3", 0.2594], ["Mn", "2d", "1/3", "2/3", 0.6494], ["Cl", "3f", 0.5, 0, 0.5], ["Cl", "6i", 0.1661, 0.8339, 0.7653]], "relaxed_in": "r²SCAN+U+rVV10 (U = 1.7 eV on Mn)", "starting_structure": "a calculated one from the Alexandria database"}, "ground_state": {"method": "r²SCAN+U+rVV10", "program": "dft", "energy_above_hull_meV_per_atom": 86, "magnetic_order": "ferromagnetic", "kind_of_order_is_decided_in_this_method": false}, "notes_on_the_results": {"notes": ["By Löwdin's projections, Cl1's p orbital along the axis of Vzz holds 1.76 electrons, and the two across it 1.88 each on average; Cl2's p orbital along the axis of Vzz holds 1.78 electrons, and the two across it 1.90 each on average. These counts move charge from anions to cations, so they compare only between sites with like neighbours, and to about 0.03 electron. In our tests an imbalance of under 0.2 electron followed the gradient poorly.", "At Rb, Tl1, Tl2 and Mn, a coarser mesh of k-points may change the gradient by up to a quarter, or by 0.04 × 10²¹ V/m² where it is small.", "The remaining notes are on the crystal's structure and ground state.", "The magnetic order is undecided, since the lowest states are too close to rank with confidence.", "The Mn ions lie on a symmetry axis and, by a rough count from the net moment, may have their d level partly filled, and no run started from a Jahn–Teller distortion that alternates from ion to ion. So r²SCAN+U+rVV10 could have missed a gap that needs such a distortion, or an order of the orbitals or charges.", "The electrons with a U may settle in several states, and this is the lowest that a search found in this cell.", "The ground state's Fermi level lies about 0.2 eV below a gap of about 2.9 eV, with 1 hole between them for every 15 atoms.", "The crystal comes out as a metal with its U, which suits insulators: a U favours moments, and an order of charges or orbitals that would open a gap can be missed."]}, "run_times": {"this_property": ["r²SCAN+U+rVV10 single point with electric field gradients, 2 runs (15 atoms, spin-polarised): 24 s (240 k-points) and 65 s (450 k-points) on 16 vCPUs.", "r²SCAN+U+rVV10 single point (15 atoms, 288 k-points, spin-polarised): 86 s on 16 vCPUs (Intel Xeon).", "Together these used 47 vCPU-minutes."]}}